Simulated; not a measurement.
{"formula": "Mg2SiO4", "space_group": "P-3m1", "property": "point defect", "of": {"defect": "Cl on O's site", "site": ["O", "6i", 0.1884, 0.8116, 0.2232]}, "method": {"name": "HSE06 supercell at one k-point, with the atoms held where r²SCAN left them after a search in PBEsol, and corrected for its size", "program": "VASP 6.6.1, with our DFT code for the band gap and the permittivities, and pydefect 0.10.1 for the correction", "known_error": "Twenty donors' levels were 0.13 eV from measured ones on average, but the eight deeper than 0.1 eV were 0.3 off and the worst 1.2."}, "notes": ["Charges from +1 to −1 were calculated, in a supercell of 84 atoms whose images lie 9.6 Å apart. There, at one mean-value k-point, away from Γ, VASP relaxed eleven defect structures with PBEsol, and then, with r²SCAN, the best at each charge that the defect held. A relaxation stops, often at its first step in the second functional, once it is predicted to gain under 4 meV more in the first or 8 meV in the second, and that gain is counted. One that runs out of steps may have up to 50 meV left. The size correction (after Kumagai and Oba) uses a static permittivity of 6.7 to 7.9 by axis. Of two sites it is on the one that is lowest at a charge of +1, by 2.11 eV in PBEsol. Its other charges were started only there, and on another site its levels may differ.", "Only the nearest neighbours are listed, so longer bonds may be left out.", "The remaining notes are on the crystal's structure and ground state.", "A real form can lie above another if it is made at high pressure or temperature. DFT can also misrank two forms, as r²SCAN puts rutile above anatase, and hcp Co above bcc.", "The gap in r²SCAN is typically 20 to 30% too narrow, by our tests."], "caution": "Some of these results are doubtful; see the notes after them.", "structure": {"cell": {"a": 5.939, "c": 4.777}, "sites": [["Mg", "1a", 0, 0, 0], ["Mg", "3f", 0.5, 0, 0.5], ["Si", "2d", "1/3", "2/3", 0.073], ["O", "2d", "1/3", "2/3", 0.735], ["O", "6i", 0.1884, 0.8116, 0.2232]], "relaxed_in": "r²SCAN", "starting_structure": "a calculated one from the Materials Project"}, "values": {"host_band_gap_eV": 6.67, "stable_charges": [1, -1], "transition_levels": [{"charges": "+1/-1", "above_valence_band_eV": 5.11, "below_conduction_band_eV": 1.56}]}, "ground_state": {"method": "r²SCAN", "program": "our DFT code", "energy_above_hull_meV_per_atom": 66, "magnetic_order": "none"}, "notes_on_the_results": {"notes": ["VASP then ran HSE06 on three of the defect's structures and on the perfect cell, with the atoms held. Those are the states that were stable in r²SCAN or might become so, and the hybrid hasn't tested any other charge. The valence-band top is the perfect cell's highest level, moved by r²SCAN's step from its k-point to the true top, and the gap of 6.7 eV is HSE06's by our DFT code.", "As the Fermi level rises through the gap, the defect's charge goes from +1 to −1. (+1/−1) lies 5.11 eV above the valence-band top and 1.56 eV below the conduction-band bottom. It takes more than one electron at once (negative U), and there the charge 0 lies 0.32 eV higher.", "Counting from the valence-band top, the study from r²SCAN's energies, in the same gap, has (+1/0) at 4.47 eV; (0/−1) unsettled at 5.78 eV. That study's energy at a charge of 0 isn't plain r²SCAN's, whose self-interaction tends to spread a carrier. The trapped electron's energy is taken from its orbital, as calculated in the same structure without that carrier. Not all of that study's levels are settled.", "At a charge of +1, it has 1 Si at 2.19 Å and 3 Mg at 2.39 Å, where O had 1 Si at 1.65 Å and 3 Mg at 2.09 to 2.21 Å, and lies 0.3 Å off the site. At a charge of −1, it has 3 Mg at 2.30 to 2.33 Å, where O had 1 Si at 1.65 Å and 3 Mg at 2.09 to 2.21 Å (of which 1 Si is now 3.16 Å away), and lies 0.6 Å off the site, and one Si atom has moved 0.9 Å away from the defect's site.", "With self-interaction taken out, the study in r²SCAN traps an electron 2.20 eV from the conduction-band bottom, at a charge of 0. Methods can differ by half an eV or more on such a carrier, even on one structure.", "HSE06 often makes so wide a gap too narrow, by a few tenths of an eV or, in the widest, by over 2 eV, so levels may lie further from one edge or both than is given, and one just inside the true gap may be missed.", "The remaining notes are on the crystal's structure and ground state.", "The crystal lies 66 meV per atom above another structure of this formula, a measured one (COD 9014297) in space group Pnma."]}, "run_times": {"this_property": ["Our DFT code, r²SCAN single point (14 atoms, 80 k-points): 6 s on 4 vCPUs (AMD EPYC).", "Our DFT code, HSE06 single point (14 atoms, 48 k-points): 13 s on 16 vCPUs (AMD EPYC).", "Our DFT code, r²SCAN single point with band energies (14 atoms, 150 k-points, bands at 4 k-points): 9 s on 4 vCPUs (AMD EPYC).", "Our DFT code, r²SCAN DFPT Γ-point phonons, permittivity and Born charges with their ground state (14 atoms, 80 k-points, further k-points of its own for the field's response): 19 s on 16 vCPUs (AMD EPYC).", "pydefect, finite-size charge corrections, 15 runs: 2 to 4 s each on 4 vCPUs, summing to 43 s.", "Its runs, timed or not, include those on the perfect crystal, and the semilocal search for the defect's structures."]}}